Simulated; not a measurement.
{"formula": "InCrF4", "space_group": "C2/c", "property": "electric field gradients and quadrupole couplings", "method": {"name": "r²SCAN+U (U = 1 eV on Cr)", "program": "dft", "known_error": "In our tests on 74 crystals, none a known magnet or with a U, 83 quadrupole couplings lay typically 10% from the measured ones, but small ones can be far off, and in four salts with nearly degenerate d orbitals Fe's Mössbauer splittings were mostly 1.6 to 3 times too large."}, "notes": ["The gradients are for atoms at rest. Vzz is the tensor's principal value of largest size. A coupling is the size of eQVzz/h, for the isotope's tabulated quadrupole moment Q (Stone, IAEA, INDC(NDS)-0833, 2021). A site's number counts its element's sites in the structure's order.", "Spin–orbit coupling is left out, which can move the gradients at and beside In. In our tests it moved some heavy elements' by next to nothing, and Bi's in Bi₂Se₃ by over half.", "The gradients are those of the magnetic state, whose order, uneven filling of the orbitals or slight distortion can give a site a gradient or an asymmetry that the structure's symmetry forbids. Where it makes a site's atoms differ, the largest is given. An NQR line leaves out the hyperfine field of that order, which would split it.", "The remaining notes are on the crystal's structure and ground state.", "In our tests on five chlorides and bromides, the gap in r²SCAN with a U was up to 1.5 eV too narrow. We have tested no fluoride, whose gap may be several eV too narrow.", "r²SCAN+U can choose the wrong magnetic order, or give one to a crystal that really has none."], "values": {"sites": {"In": {"Vzz_1e21_V_per_m2": -5.27, "asymmetry": 0.26, "Vzz_axis": "along b", "isotope": "115In", "quadrupole_coupling_size_MHz": 98.4, "highest_NQR_line_MHz": 16.3}, "Cr": {"Vzz_1e21_V_per_m2": -4.28, "asymmetry": 0.04, "isotope": "53Cr", "quadrupole_coupling_size_MHz": 15.5, "highest_NQR_line_MHz": 7.77}, "F1": {"Vzz_1e21_V_per_m2": 9.66, "asymmetry": 0.25}, "F2": {"Vzz_1e21_V_per_m2": 11.9, "asymmetry": 0.25}}}, "structure": {"cell": {"a": 13.374, "b": 5.002, "c": 5.362, "beta": 107.07}, "sites": [["In", "4e", 0, 0.2323, 0.25], ["Cr", "4c", 0.25, 0.25, 0], ["F", "8f", 0.1119, 0.3842, 0.9264], ["F", "8f", 0.2099, 0.05, 0.6774]], "relaxed_in": "r²SCAN+U (U = 1 eV on Cr)", "starting_structure": "a calculated one from the Alexandria database"}, "ground_state": {"method": "r²SCAN+U", "program": "dft", "energy_above_hull_meV_per_atom": 0, "magnetic_order": "antiferromagnetic"}, "notes_on_the_results": {"notes": ["By Löwdin's projections, In's p orbital along the axis of Vzz holds 0.29 electrons, and the two across it 0.22 each on average. These counts move charge from anions to cations, so they compare only between sites with like neighbours, and to about 0.03 electron. In our tests an imbalance of under 0.2 electron followed the gradient poorly."]}, "run_times": {"this_property": ["r²SCAN+U single point with electric field gradients (12 atoms, 243 k-points, spin-polarised): 50 s on 16 vCPUs (AMD EPYC).", "r²SCAN+U single point (12 atoms, 243 k-points, spin-polarised): 31 s on 16 vCPUs (AMD EPYC).", "Together these used 22 vCPU-minutes."]}}